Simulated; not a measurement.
{"formula": "Ag2WO4", "space_group": "Pnnm", "property": "the electronic and static permittivities, Born charges and optical vibrations at Γ", "method": {"name": "the dielectric response, starting from the crystal as relaxed in PBEsol", "program": "our DFT code", "run_in": "PBEsol", "as_run": ["Our DFT code calculated the response to a field and the vibrations at Γ by perturbation theory in PBEsol, for the relaxed crystal. The k-mesh may be coarse for the vibrations. It wasn't refined further, since a small error in their forces would change the static permittivity by under 4%."], "by_quantity": ["birefringence: PBEsol, of the electrons alone, at long wavelengths; in size", "refractive index: PBEsol, of the electrons alone, at long wavelengths"], "in_general": "Perturbation theory gives the electronic permittivity and, except in most magnets, the Born charges. Where it can't take the ground state's functional, another stands in. Harmonic vibrations give the ions' part. Against measurements, r²SCAN's electronic permittivity was typically 5% off (HSE06's 2%), at worst 31% high or 66% low, and the top frequency 3%. Across 120 crystals, r²SCAN's static permittivity was typically 4% off below 20, and 21% above. Our DFT code gives the electrons' response and force constants. A repeat uses VASP. Our own scripts take slopes where runs give only forces or Berry phases, impose symmetry and sum rules, find the modes, and apply Gonze and Lee's formulas.", "caveats": ["In our tests r²SCAN's ε∞ was 7% above measurement in GaAs, but 29% in Cu₂O, whose band edge has d states."]}, "caution": "Some of these results are doubtful; see the notes after them.", "values": {"electronic_permittivity": 6.29, "static_permittivity": 17.4, "refractive_index": 2.508, "birefringence": 0.287, "lowest_optical_vibration_at_Γ_in_cm⁻¹": 25, "highest_vibration_at_Γ_without_the_longitudinal_shift_in_cm⁻¹": 864, "highest_vibration_at_Γ_with_the_longitudinal_shift_in_cm⁻¹": 870}, "structure": {"cell": {"a": 6.183, "b": 9.964, "c": 11.953}, "sites": [["Ag", "2a", 0, 0, 0], ["Ag", "2c", 0, 0.5, 0], ["Ag", "4e", 0, 0, 0.2669], ["Ag", "8h", 0.0175, 0.2473, 0.1365], ["W", "4f", 0, 0.5, 0.3552], ["W", "4g", 0.4795, 0.7208, 0], ["O", "4g", 0.3059, 0.3996, 0], ["O", "4g", 0.3386, 0.9172, 0], ["O", "8h", 0.1597, 0.6594, 0.3884], ["O", "8h", 0.1882, 0.4248, 0.2605], ["O", "8h", 0.1927, 0.1733, 0.3847]], "relaxed_in": "PBEsol", "starting_structure": "a calculated one from the Materials Project"}, "notes_on_the_results": {"notes": ["Our DFT code calculated the response to a field and the vibrations at Γ by perturbation theory in PBEsol, for the relaxed crystal. The k-mesh may be coarse for the vibrations. It wasn't refined further, since a small error in their forces would change the static permittivity by under 4%.", "Electronic permittivity ε∞, with the ions held: 7.15 along a, 6.02 along b and 5.70 along c, with a mean of 6.29. Well below the gap and above the vibrations, the mean gives a refractive index of 2.508, and the birefringence is 0.287. In PBEsol, whose gaps are usually too narrow, the least direct gap is only 1.16 eV, so the index and the figures that follow from it may be too large. In our tests r²SCAN's ε∞ was 7% above measurement in GaAs, but 29% in Cu₂O, whose band edge has d states.", "Born charges in e, as means over directions, with their range over an element's sites: Ag +1.28 to +1.43, W +5.64 to +5.80, O −2.40 to −1.94.", "Static permittivity, with the ions free and the cell held: 12.8 along a, 20.2 along b and 19.2 along c, with a mean of 17.4. Of the 11.1 that the ions add to the mean, 2.09 comes from the vibration at 49 cm⁻¹ (kinetic energy 59% Ag, 30% W and 11% O), 1.84 from that at 58 cm⁻¹ (71% Ag and 20% W) and 1.06 from that at 64 cm⁻¹ (83% Ag and 11% W). The lowest vibration that adds 0.1 or more is at 42 cm⁻¹ (96% Ag), and adds 0.14. The polar vibrations' mean frequency, weighted by what each adds and taken over inverse squares, is 69 cm⁻¹.", "Optical vibrations at Γ, without the longitudinal shift, run from 25 to 864 cm⁻¹, and number 165. The lowest one's kinetic energy is 45% W, 40% Ag and 15% O, and the highest one's 97% O. With the field that a long polar wave brings, the highest frequency in any direction is 870 cm⁻¹."], "on_the_method": {"caveats": ["In PBEsol, whose gaps are usually too narrow, the least direct gap is only 1.16 eV, so the index and the figures that follow from it may be too large."]}}, "run_times": {"this_calculation": ["Our DFT code, PBEsol DFPT Γ-point phonons, permittivity and Born charges with their ground state (56 atoms, 36 k-points, further k-points of its own for the field's response): 17 min on 16 vCPUs (AMD EPYC)."]}}